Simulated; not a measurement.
{"formula": "MnFe3B4", "space_group": "Pm", "property": "surface energy and work function", "of": {"face": "(0 1 2)", "terminations": ["2 B, with 2 Fe at 0.15 Å beneath it as cut", "2 B, with MnFe at 0.15 Å beneath it as cut"]}, "method": {"name": "r²SCAN on a slab", "program": "dft", "known_error": "In our r²SCAN tests on four faces of Fe and Ni, work functions were 0.25 to 1.0 eV too low, and Fe's mean surface energy matched measurement; other magnets' are untested."}, "notes": ["The slab was started in the crystal's magnetic order, and no other was tried at the face.", "The surface stress is rough: in our test on one face of a metal, it went from 0.8 to 1.9 N/m with the mesh and the thickness.", "The moments are sizes, for each element's outermost atoms, however deep those lie. Each is within a sphere whose radius is about 0.4 of its atom's shortest bond, so a change in that bond at the face changes the value by that alone.", "The cut breaks 27.4 Fe–B (2.15 to 2.19 Å), 18.2 Fe–Fe (2.63 to 2.93 Å), 15.2 Mn–Fe (2.62 to 2.96 Å), 9.1 Mn–B (2.16 to 2.20 Å), 6.1 B–B (1.78 Å) and 3.0 Mn–Mn (2.93 Å) bonds per nm², for the two new faces together.", "The slab's two sides differ, so its energy and stress are their means, and any pair of numbers is in the order of the terminations.", "The slab is bare and stoichiometric. A learned potential (PET-OMat) chose its cut and starting positions, from which r²SCAN relaxed it, with its middle held. A reconstruction may have been missed, and no other thickness was tried.", "The remaining notes are on the crystal's structure and ground state.", "r²SCAN puts the magnetic metals Cr, Fe and Co too low in energy beside many of their compounds, so one that has been made can seem unstable, most of all where that element is among its competing phases.", "r²SCAN can give a metal moments that are too large, or that the real one lacks, and can choose the wrong order."], "caution": "The crystal's structure or ground state is in some doubt; see the notes after the results.", "structure": {"cell": {"a": 4.094, "b": 2.929, "c": 5.502, "beta": 89.77}, "sites": [["Mn", "1a", 0, 0, 0], ["Fe", "1a", 0.2592, 0, 0.4972], ["Fe", "1b", 0.5006, 0.5, 0.8524], ["Fe", "1b", 0.7615, 0.5, 0.3536], ["B", "1a", 0.4957, 0, 0.142], ["B", "1a", 0.7672, 0, 0.6395], ["B", "1b", 0.2685, 0.5, 0.2123], ["B", "1b", 0.9941, 0.5, 0.7104]], "relaxed_in": "r²SCAN", "starting_structure": "a calculated one from the Open Quantum Materials Database", "slab": {"atoms": 48, "thickness_A": 12.0, "surface_cell": {"a": 4.09, "b": 8.04, "gamma": 89.8}}}, "values": {"mean_surface_energy_J_per_m2": 2.13, "work_function_eV": [5.0, 4.86], "mean_tensile_surface_stress_averaged_over_directions_N_per_m": 5.1, "outer_atoms_move_out_from_slab_middle_A": [{"B": -0.05}, {"B": -0.04}], "moment_within_spheres_of_topmost_atoms_μB": [{"Fe": 2.21, "Mn": 2.32}, {"Fe": 2.28, "Mn": 2.92}], "their_moment_within_spheres_in_the_crystal_μB": [{"Fe": 2.12, "Mn": 2.43}, {"Fe": 2.19, "Mn": 2.43}]}, "ground_state": {"method": "r²SCAN", "program": "dft", "energy_above_hull_meV_per_atom": 22, "magnetic_order": "ferromagnetic"}, "notes_on_the_results": {"notes": ["The remaining notes are on the crystal's structure and ground state.", "Another structure of this formula, one built by analogy with a form of W₃MnB₄, in space group Pmm2, lies 21 meV per atom below the crystal."]}, "run_times": {"this_property": ["The learned potential PET-OMat, first guess at the structure, which DFT may not use (8 atoms): 6 s on 4 vCPUs (AMD EPYC).", "The learned potential PET-OMat, screening and relaxations of candidate slabs, 3 runs (at most 96 atoms): from 37 s (1 face) to 2.4 min (15 faces) on 16 vCPUs, summing to 3.7 min.", "r²SCAN relaxation in a fixed cell, 4 runs (spin-polarised, cell with vacuum, 6 steps): from 57 s (16 atoms, 117 k-points) to 6.2 min (48 atoms, 45 k-points) on 16 vCPUs (Intel Xeon), summing to 10 min.", "r²SCAN single point, 7 runs (spin-polarised): from 64 s (8 atoms, 3,040 k-points) to 5.3 min (48 atoms, 98 k-points, cell with vacuum) on 16 vCPUs (Intel Xeon), summing to 17 min.", "Together these used 8.1 vCPU-hours.", "These runs were for 4 cuts of its faces together."]}}